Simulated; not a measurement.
{"fragment": "cyclo[CCHCH2CHCHCHCHCH]", "formula": "C8H8", "face": "Cu(111)", "about": "Part of a network of reactions for the thermal atomic layer deposition of Cu on itself. The slab was cut from the crystal at rev-vdW-DF2's lattice (a = 3.608 Å), and is 6.2 Å thick, with its lowest 50% of atoms held. In rev-vdW-DF2's tests of this slab with Cl, CO and an adatom, a finer k-mesh than the energies' moved an energy of adsorption by up to 0.02 eV (1.4%), a wider cell (where the site was the same) by 0.03 eV (2.2%), and more held layers by 0.04 eV (3.0%), where the percentages are of those energies' mean size.", "method": "Plane-wave PAW DFT. rev-vdW-DF2 made the structures and vibrations, from starts that learned potentials proposed, and r²SCAN+rVV10, optB88-vdW and RPBE are single points on those structures. optB88-vdW is close kin to rev-vdW-DF2, so their agreement shows little, and RPBE has no dispersion, so it binds large fragments too weakly. A star marks what is adsorbed. Each fragment is alone in its cell on a clean face, where a film that grows is crowded and rough. Energies are electronic, with no zero-point energy unless they say so. The slab is Cu64, with its lowest 32 atoms held, in a cell of 0.90 nm² by 22.5 Å, with a dipole correction. Its k-mesh is 2×2 shifted for structures and 4×4 shifted for energies, which are extrapolated from a Gaussian smearing of 0.2 eV. Each energy had a search for lower electronic states. rev-vdW-DF2's also tested for a magnet, and the other methods have spin only where it found one. Free molecules and solids were relaxed in rev-vdW-DF2 too, in cells and meshes of their own, and each method has one cutoff for them and the slab. Atoms count as bonded within 1.22 times the sum of their covalent radii plus 0.1 Å, and hollows of different stacking aren't told apart. Wavenumbers are with the slab held still, so by the reduced mass the stretch of a bond to one of its atoms is too low, by up to about half where that atom is much the lighter.", "search": "The learned potential PET-MAD relaxed 112 starts, which were made by docking it at random sites. It then tried 96 changes to the lowest. Another learned potential relaxed 144 more starts. DFT relaxed 2 of the proposed structures.", "known_errors": ["Against 9 binding energies of H, O and small molecules on Ru, Rh and Ir, derived from measurements, the mean absolute error was 0.33 eV (29% of the mean size) in rev-vdW-DF2, 0.49 (43%) in r²SCAN+rVV10, 0.33 (29%) in optB88-vdW and 0.29 (25%) in RPBE. In rev-vdW-DF2, all of them were too strong. RPBE's error is mostly that of NH₃ and two alkanes, which it binds too weakly or not at all. In rev-vdW-DF2, 7 differences between them of over 0.2 eV (0.61 on average) were 25% off, and 100% had the right sign. So rev-vdW-DF2 missed our pass mark (0.2 eV and 25%, with differences under 50% off and 85% right in sign). Trends between faces are barely tested. No measured case had a halogen, a precursor or a large ligand, or was on Mo or a compound.", "A random 75 early fragments were searched again, about three times as hard and from another seed. In rev-vdW-DF2 that found a state over 0.1 eV lower (3% of a mean formation energy) in 6 of them, by at most 0.8 eV. The larger ones among them had had about 50 to 65 starts on PET-MAD, where later ones have 112."], "first_starts_that_became_something_else_on_PET-MAD": {"[CH]1[CH][CH]2[CH][CH][C]2[CH][CH2]1*": 2, "[CH]1[CH][C]2[CH][CH2][CH][CH]2[CH]1*": 2, "[CH]1[CH][CH][CH]2[CH2][CH][C]2[CH]1*": 1, "[C]1[CH][CH2][CH]2[CH]3[CH][CH]32[CH]1*": 1, "others": 3}, "formation_energy_eV": {"reaction": "8 CH4(g) → cyclo[CCHCH2CHCHCHCHCH]* + 12 H2(g)", "rev-vdW-DF2": 9.71, "r²SCAN+rVV10": 10.38, "optB88-vdW": 9.69, "RPBE": 12.58, "range": "2.89 eV, 27% of their mean size (0.69 eV without RPBE)", "signs": "agree"}, "in_rev-vdW-DF2": {"bonded": "C to 2 Cu; C to 1 Cu (×4)", "bonds_to_the_slab_Å": {"C1–Cu(s)": [2.0, 2.14], "C2–Cu(s)": [2.18], "C6–Cu(s)": [2.17], "C10–Cu(s)": [2.26], "C15–Cu(s)": [2.23]}, "own_bonds_Å": {"C1–C2": 1.46, "C2–C4": 1.4, "C4–C6": 1.44, "C6–C8": 1.44, "C8–C10": 1.4, "C10–C12": 1.52, "C1–C15": 1.39, "C12–C15": 1.51}, "bader_charge_e": -0.62, "bader_charges_e": {"C1": -0.28, "C2": -0.11, "C4": -0.06, "C6": -0.13, "C8": -0.08, "C10": -0.11, "C12": 0.05, "C15": -0.1}, "work_function_eV": {"clean": 5.02, "with_it": 4.06}, "d_band_centre_of_the_bonded_atoms_when_clean_eV": -2.44, "largest_move_of_a_slab_atom_Å": 0.2, "wavenumbers_cm-1": "50 95 103 133 188 202 254 266 293 330 392 452 545 577 661 709 732 754 777 790 817 863 877 892 923 980 1051 1106 1180 1215 1253 1270 1292 1348 1371 1396 1405 1432 1443 1464 2885 2897 2965 2983 3004 3015 3028 3043", "poses_and_their_eV_above_it_on_the_structures_mesh": [["C to 2 Cu; C to 1 Cu (×4)", 0.0], ["C to 2 Cu; C to 1 Cu (×4)", 0.02]], "structure_Å": "C1 0.00 0.00 1.67; C2 -1.19 0.71 2.15; H3 -1.99 0.04 2.49; C4 -1.44 2.07 2.38; H5 -2.47 2.26 2.73; C6 -0.70 3.29 2.20; H7 -1.31 4.17 2.40; C8 0.70 3.60 2.22; H9 0.90 4.68 2.21; C10 1.84 2.80 2.41; H11 2.75 3.34 2.66; C12 1.73 1.40 3.00; H13 2.72 1.13 3.42; H14 1.02 1.45 3.85; C15 1.29 0.29 2.08; H16 2.07 -0.48 1.92; Cu(s) -0.40 -1.26 0.17; Cu(s) 0.92 0.95 -0.01; Cu(s) -1.75 1.00 0.07; Cu(s) -0.45 3.27 0.04; Cu(s) 2.15 3.17 0.20"}, "run_times": ["a search for a fragment's poses with the learned potential PET-MAD (80 atoms): 1,175 s on 16 vCPUs (Intel Xeon).", "relaxations with a learned potential, and not DFT (80 atoms): 22 s on one shared H100.", "rev-vdW-DF2 relaxation of a slab, 3 runs (64 to 80 atoms): 33 to 189 s each on 16 vCPUs (AMD EPYC).", "rev-vdW-DF2 single point on a slab, with a search for lower electronic states, 3 runs (64 to 80 atoms): 61 to 401 s each on 16 vCPUs (AMD EPYC, Intel Xeon).", "r²SCAN+rVV10 single point on a slab, with a search for lower electronic states, 2 runs (64 to 80 atoms): 156 to 223 s each on 16 vCPUs (AMD EPYC).", "optB88-vdW single point on a slab, with a search for lower electronic states, 2 runs (64 to 80 atoms): 51 to 91 s each on 16 vCPUs (AMD EPYC).", "RPBE single point on a slab, with a search for lower electronic states, 2 runs (64 to 80 atoms): 42 to 60 s each on 16 vCPUs (AMD EPYC).", "rev-vdW-DF2 force constants of an adsorbate by finite differences in the DFT code, 3 runs (80 atoms): 617 to 788 s each on 16 vCPUs (AMD EPYC, Intel Xeon)."]}